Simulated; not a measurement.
{"formula": "Np3P4", "space_group": "I-43d", "property": "orbital make-up of the electronic states", "method": {"name": "r²SCAN, with Löwdin's projections of the states", "program": "our DFT code", "known_error": "In our tests on 61 crystals, our DFT code and VASP agreed within 0.05 eV on a centre and 1 point on a share nine times in ten, but another choice of orbitals often changes a share by 10 to 60% of itself, and typically moves a centre by 0.1 eV, or by 0.3 for an early metal's d and 0.7 for a metal's p."}, "notes": ["Our DFT code projects the states on free atoms' orbitals, made orthogonal by Löwdin's method, and our own script averages over energy, so counts and shares are approximate.", "A shell's centre is the mean energy of the middle 80% of its filled states, over all its element's atoms, and its marks are the means around their 10% and 90% points. Its count includes its share of the bonds, so a formally empty shell has one too.", "Energies are from the valence-band top, and states are counted down to −12 eV, or −17 for Np 6d and P 3p. A shell may have gaps between its marks, so its centre is a mean and needn't be a level. Weight in a distant band can pull a mark far out, and the centre too.", "In reality the 5f states of Np are much changed by spin–orbit coupling and by correlation, which are left out, so their figures are only a rough guide.", "The shares of the highest filled and the lowest empty state are means over any states that are degenerate with them. Those within 0.3 eV can differ, since a flatter band nearby can outweigh that state.", "The rest of the states lies in shells that aren't named, such as most elements' outer s, or in no orbital, as between the atoms. Most metals' empty p shells aren't projected on, so their neighbours' counts and shares take in part of that weight.", "The d shell of Np is wide enough to take in part of the neighbours' states, so its weight in the filled states can be too high.", "The remaining notes are on the crystal's structure and ground state.", "A partly filled 5f shell has several states in r²SCAN, and a calculation can end in one that is up to 0.1 eV per atom above the lowest, with another gap and another ranking of the magnetic orders.", "The ground state's moments on neptunium are the spins alone, without the orbital moments that spin–orbit coupling brings. The real moments on neptunium, and their order, may be quite different, or they may vanish.", "The ground state's two gaps alone don't show whether spin–orbit coupling has inverted the bands.", "With spin–orbit coupling a gap in r²SCAN is usually too narrow, unless the bands are inverted, so it needn't be nearer the real one than the gap without.", "r²SCAN can choose the wrong magnetic order, or give one to a crystal that really has none."], "caution": "The crystal's structure or ground state is in some doubt; see the notes after the results.", "values": {"filled_shells": {"Np 6d": {"electrons_per_atom": 2.6, "centre_eV": null, "lower_mark_eV": null, "upper_mark_eV": -0.8}, "Np 5f": {"electrons_per_atom": 4.0, "centre_eV": -0.99, "lower_mark_eV": -2.1, "upper_mark_eV": -0.2}, "P 3p": {"electrons_per_atom": 3.4, "centre_eV": -2.35, "lower_mark_eV": -4.2, "upper_mark_eV": -0.6}}, "shares_within_0.3_eV_of_the_valence_band_top_percent": {"Np 5f": 64, "P 3p": 26, "Np 6d": 8, "the rest": 2}, "shares_within_0.3_eV_of_the_conduction_band_bottom_percent": {"Np 5f": 86, "Np 6d": 9, "P 3p": 3, "the rest": 1}, "shares_of_the_highest_filled_state_percent": {"Np 5f": 80, "P 3p": 16, "Np 6d": 4, "the rest": 1}, "shares_of_the_lowest_empty_state_percent": {"Np 5f": 84, "Np 6d": 11, "P 3p": 2, "the rest": 2}, "other_spins_edge_below_the_valence_band_top_eV": 0.03, "other_spins_edge_above_the_conduction_band_bottom_eV": 0.35, "top_and_bottom_have_opposite_spins": false}, "structure": {"cell": {"a": 8.306}, "sites": [["Np", "12a", 0.375, 0, 0.25], ["P", "16c", 0.0796, 0.0796, 0.0796]], "relaxed_in": "r²SCAN", "starting_structure": "a calculated one from the Alexandria database"}, "ground_state": {"method": "r²SCAN", "program": "our DFT code", "energy_above_hull_meV_per_atom": 59, "magnetic_order": "ferromagnetic"}, "notes_on_the_results": {"notes": ["Part of Np 6d lies far down, among the s bands, which pull its lower mark down to −9.7 eV, and can pull its centre too, which comes out at −3.52 eV, so neither is given as a value.", "The remaining notes are on the crystal's structure and ground state.", "In r²SCAN, a gap as narrow as this crystal's is often half the real one, or less."]}, "run_times": {"this_property": ["Our DFT code, r²SCAN single point with density of states (14 atoms, 5×5×5 k-mesh, 10×10×10 k-mesh for the density of states, spin-polarised): 46 s on 16 vCPUs (AMD EPYC)."]}}